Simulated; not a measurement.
{"formula": "Sr5Bi2Te2S6", "space_group": "P-3m1", "property": "phonon spectrum", "method": {"name": "harmonic phonons by finite displacements in r²SCAN+rVV10", "program": "The DFT code for the forces and phonopy 4.13 for the interpolation, with our own scripts for the force constants and sums", "known_error": "In our tests of r²SCAN on insulators without moments, the highest optical frequency at Γ, without any longitudinal shift, was typically 1.3% from the measured one (91 crystals) and the entropy at 298 K 1.2% (62), with nine in ten within about 6 and 4%, but one soft polar mode was 30% too low."}, "notes": ["The force constants are from frozen waves at 4 distinct wavevectors, on a superlattice that is at least 8 Å across.", "The LO–TO splitting is from Born charges and ε∞ found by perturbation theory with r²SCAN.", "The optical frequencies at Γ are without the shift of the longitudinal modes.", "The sums over the modes are given whether or not the crystal survives to each temperature, and leave out anharmonicity and thermal expansion.", "An instability between the calculated wavevectors could be missed, as could a weak one to a uniform strain.", "The Debye temperature is that of a Debye spectrum with the same mean frequency, and can lie far from the usual one, which rests on the sound waves.", "The dispersion's lines are in the reciprocal axes of the conventional cell, and run from Γ up to the wave that doubles the primitive cell. A point with * is interpolated, which is least sure for the lowest branches, and can make a real mode imaginary. At ζ = 0 the longitudinal modes have their shift for that direction. On a superlattice under 10 Å across, a low mode with * can be off by half or more, as one was in our test of HfVGe.", "The vibrations are calculated without spin–orbit coupling, which can shift them with such heavy atoms.", "The remaining notes are on the crystal's structure and ground state.", "The ground state's two gaps alone don't show whether spin–orbit coupling has inverted the bands.", "Without spin–orbit coupling, the gap in r²SCAN+rVV10 of a compound of Pb, Bi or Po can be far wider than the real one, as it is in PbTe and Bi₂Te₃.", "With spin–orbit coupling a gap in r²SCAN+rVV10 is usually too narrow, unless the bands are inverted, so it needn't be nearer the real one than the gap without."], "caution": "Some of these results are doubtful; see the notes after them.", "structure": {"cell": {"a": 4.259, "c": 27.577}, "sites": [["Sr", "1a", 0, 0, 0], ["Sr", "2d", "1/3", "2/3", 0.1258], ["Sr", "2d", "1/3", "2/3", 0.7483], ["Bi", "2c", 0, 0, 0.3782], ["Te", "2d", "1/3", "2/3", 0.5577], ["S", "2c", 0, 0, 0.1887], ["S", "2d", "1/3", "2/3", 0.3132], ["S", "2d", "1/3", "2/3", 0.9371]], "relaxed_in": "r²SCAN+rVV10", "starting_structure": "a calculated one, made by putting other elements into a structure from the Materials Project or the Crystallography Open Database and relaxing it with the learned potential PET-OMat"}, "values": {"has_imaginary_modes": false, "highest_frequency_cm-1": 290, "optical_frequencies_at_gamma_cm-1": [19, 19, 31, 31, 32, 50, 50, 50, 70, 70, 83, 89, 89, 100, 100, 107, 107, 109, 109, 114, 144, 157, 161, 172, 179, 179, 180, 180, 191, 191, 192, 192, 192, 192, 192, 192, 198, 249, 256, 264, 277, 284], "highest_longitudinal_frequency_at_gamma_cm-1": 290, "frequencies_at_zone_boundary_cm-1": {"A": [11, 11, 15, 15, 17, 23, 32, 32, 50, 50, 53, 71, 71, 82, 88, 88, 102, 102, 105, 105, 109, 109, 115, 143, 158, 161, 173, 179, 179, 180, 180, 191, 191, 192, 192, 192, 192, 192, 192, 248, 252, 264, 275, 284, 290], "M": [44, 45, 46, 47, 68, 68, 83, 84, 91, 92, 96, 98, 101, 104, 105, 108, 110, 110, 114, 115, 132, 133, 138, 142, 150, 163, 176, 179, 179, 182, 183, 193, 195, 196, 196, 197, 199, 201, 204, 210, 211, 226, 233, 243, 250], "L": [44, 45, 46, 47, 68, 68, 83, 85, 91, 92, 95, 99, 102, 103, 107, 108, 110, 110, 113, 116, 132, 133, 137, 143, 150, 163, 176, 179, 179, 182, 183, 193, 195, 196, 196, 198, 199, 201, 204, 210, 211, 226, 233, 243, 250]}, "dispersion_cm-1": {"(ζ, 0, 0)": {"ζ = 0": [0, 0, 0, 19, 19, 31, 32, 34, 50, 51, 51, 70, 75, 83, 89, 89, 100, 103, 107, 109, 109, 114, 118, 144, 157, 161, 172, 179, 180, 180, 184, 191, 192, 192, 192, 192, 192, 192, 198, 249, 253, 256, 264, 277, 284], "ζ = 1/4*": [36, 37, 38, 40, 59, 60, 70, 74, 75, 81, 83, 93, 94, 101, 106, 107, 109, 113, 115, 121, 125, 129, 137, 142, 145, 146, 152, 175, 176, 176, 185, 188, 193, 193, 198, 199, 202, 206, 210, 215, 230, 233, 240, 250, 254], "ζ = 1/2": [44, 45, 46, 47, 68, 68, 83, 84, 91, 92, 96, 98, 101, 104, 105, 108, 110, 110, 114, 115, 132, 133, 138, 142, 150, 163, 176, 179, 179, 182, 183, 193, 195, 196, 196, 197, 199, 201, 204, 210, 211, 226, 233, 243, 250]}, "(ζ, ζ, 0)": {"ζ = 0": [0, 0, 0, 19, 19, 31, 32, 34, 50, 51, 51, 70, 75, 83, 89, 89, 100, 103, 107, 109, 109, 114, 118, 144, 157, 161, 172, 179, 180, 180, 184, 191, 192, 192, 192, 192, 192, 192, 198, 249, 253, 256, 264, 277, 284], "ζ = 1/3*": [36, 37, 47, 47, 75, 75, 95, 95, 105, 106, 106, 109, 109, 110, 111, 118, 119, 119, 119, 130, 130, 134, 134, 142, 143, 146, 146, 179, 179, 179, 179, 187, 187, 196, 196, 203, 206, 217, 217, 221, 221, 222, 225, 226, 226], "ζ = 1/2": [44, 45, 46, 47, 68, 68, 83, 84, 91, 92, 96, 98, 101, 104, 105, 108, 110, 110, 114, 115, 132, 133, 138, 142, 150, 163, 176, 179, 179, 182, 183, 193, 195, 196, 196, 197, 199, 201, 204, 210, 211, 226, 233, 243, 250]}, "(0, 0, ζ)": {"ζ = 0": [0, 0, 0, 19, 19, 31, 31, 32, 50, 51, 51, 70, 70, 83, 89, 89, 100, 100, 107, 107, 109, 109, 114, 144, 157, 161, 173, 179, 179, 180, 180, 191, 191, 192, 192, 192, 192, 192, 192, 249, 252, 264, 275, 284, 290], "ζ = 1/4*": [7, 7, 10, 18, 18, 28, 31, 31, 50, 50, 52, 70, 70, 82, 88, 88, 101, 101, 106, 106, 109, 109, 114, 144, 157, 161, 173, 179, 179, 180, 180, 191, 191, 191, 191, 192, 192, 192, 192, 249, 252, 264, 275, 284, 290], "ζ = 1/2": [11, 11, 15, 15, 17, 23, 32, 32, 50, 50, 53, 71, 71, 82, 88, 88, 102, 102, 105, 105, 109, 109, 115, 143, 158, 161, 173, 179, 179, 180, 180, 191, 191, 192, 192, 192, 192, 192, 192, 248, 252, 264, 275, 284, 290]}}, "density_of_states": {"bin_width_cm-1": 20, "percent_of_modes": [0, 4, 7, 6, 10, 17, 9, 7, 6, 15, 10, 6, 4, 0, 0]}, "mean_frequency_cm-1": 142, "mean_frequency_by_element_cm-1": {"Sr": 122, "Bi": 74, "Te": 100, "S": 195}, "debye_temperature_of_the_mean_frequency_K": 272, "widest_gap_cm-1": 0, "zero_point_energy_meV_per_atom": 26.4, "vibrational_free_energy_meV_per_atom": {"50 K": 25, "100 K": 20, "200 K": -3, "298 K": -37, "600 K": -185, "1000 K": -441}, "vibrational_entropy_J_per_K_mol_atoms": {"50 K": 5.2, "100 K": 14.5, "200 K": 28.6, "298 K": 37.9, "600 K": 55.0, "1000 K": 67.6}, "isochoric_heat_capacity_J_per_K_mol_atoms": {"50 K": 9.1, "100 K": 17.6, "200 K": 22.6, "298 K": 23.8, "600 K": 24.7, "1000 K": 24.8}, "isochoric_specific_heat_at_298_K_J_per_g_K": 0.274, "mean_on_site_force_constant_N_per_m": {"Sr": 85, "Bi": 89, "Te": 85, "S": 75}, "rms_displacement_along_one_axis_at_298_K_Å": {"Sr": 0.092, "Bi": 0.118, "Te": 0.108, "S": 0.097}, "rms_displacement_along_one_axis_at_0_K_Å": {"Sr": 0.042, "Bi": 0.038, "Te": 0.04, "S": 0.054}, "rms_displacement_by_axis_at_298_K_Å": {"Sr": {"c": 0.095, "perpendicular to c": 0.09}, "Bi": {"c": 0.131, "perpendicular to c": 0.111}, "Te": {"c": 0.114, "perpendicular to c": 0.104}, "S": {"c": 0.098, "perpendicular to c": 0.096}}}, "ground_state": {"method": "r²SCAN+rVV10", "program": "dft", "energy_above_hull_meV_per_atom": 9, "magnetic_order": "none"}, "notes_on_the_results": {"notes": ["The zone's boundary is listed only where a wave doubles the cell. The softest mode there has 36% of its kinetic energy on Sr, 32% on Bi, 17% on Te and 15% on S, and moves the atoms mostly perpendicular to c.", "The spectrum has no gap wider than 6 cm⁻¹.", "The displacements are rough, since they rest on long waves that slide layers, chains or molecules past one another."]}, "run_times": {"this_property": ["r²SCAN+rVV10 single point, 57 runs: from 13 s (15 atoms, 128 k-points) to 65 s (30 atoms, 64 k-points) on 16 vCPUs, summing to 37 min.", "r²SCAN DFPT permittivity and Born charges with their ground state (15 atoms, 144 k-points, further k-points of its own for the field's response): 58 s on 16 vCPUs (AMD EPYC).", "phonopy, phonon spectrum and thermal properties from given force constants (15 atoms): 6 s on 4 vCPUs (Intel Xeon).", "phonopy, phonon density of states from given force constants (15 atoms): 3 s on 4 vCPUs (Intel Xeon).", "phonopy, phonon dispersion from given force constants (15 atoms): 1 s on 4 vCPUs (Intel Xeon).", "Together these used 10 vCPU-hours."]}}